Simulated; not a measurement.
{"subject": "Segregation of F as an interstitial to the coincidence interface of C54 TiSi2(001) with Ta-terminated WC-type TaN(0001)", "series": ["Guests as interstitials at the coincidence interface of C54 TiSi2(001) with Ta-terminated WC-type TaN(0001), in which the guest changes", "F as an interstitial at the interfaces of TiSi2 (C54), in which the other material or the faces that meet changes"], "method": "Plane-wave PAW r²SCAN, at a cutoff of 570 eV, with no spin–orbit coupling, zero-point energy or entropy. The periodic cell has 259 sites and one guest for every 1.38 nm² of the interface, 12.6 Å from its images. Its size is fixed, and its second interface, whose atoms are held, is 13.0 Å away across the TiSi2. The learned potential PET-MAD proposed forms at the interface from 78 starts. r²SCAN relaxed 7 of those forms, mostly the likeliest to be lowest. The perfect crystal, in a cell of 96 sites, was searched likewise. Throughout, the perfect crystal included, the guest is an added atom. It may prefer another sort of site, which isn't compared here. A guest beside a vacancy wasn't tried, and a large one may lie lower there. Nor was it tried on the sites of the TaN or inside that, where it may lie lower. Relaxations ran to 0.015 eV/Å, looser than the program's default, on 4 k-points with a Gaussian smearing of 0.25 eV. Each energy is a single point on 19 k-points, at a smearing of 0.15 eV, with a search for lower electronic states, extrapolated to no smearing. In those the program solves a few k-points and interpolates to the rest, which isn't its default, and the search's trials take a coarser mesh. The other cells' meshes are about as dense. The other methods are such single points on r²SCAN's lowest structures, scaled to their own volume of TiSi2: PBEsol (510 eV, lengths × 0.996) and RPBE (510 eV, lengths × 1.0114). Neighbours are an element's atoms up to 1.25 times as far as its nearest. A segregation energy is a form's energy less that of the guest's lowest form in the perfect crystal, so a negative one means that the interface binds it. Whether the guest would dissolve or precipitate isn't tested.", "known_errors": "In our tests on 6 cases at interfaces, twice the area moved the lowest segregation energy by 0.04 eV on average (8% of the mean size, and at most 0.11 eV), and the change in the work of separation by 0.07 eV on average (8% of the mean size, and at most 0.18 eV). Harder searches on other potentials found a form over 0.05 eV lower, in the bulk or at the interface, in none of 20 random cases, and on the faces in 4 of 20. None of those tests had a compound wire or SiO2. An added guest in a conducting compound has many forms. ", "lab_check": "Too few measurements could be compared to pass or fail our segregation energies at interfaces. Against the only one, a loosely measured enthalpy at Al's interface with Al₂O₃, r²SCAN bound the guest too weakly, by 57% of the measured size.", "clean_interface": {"method": "r²SCAN", "surface_cells_of_wire_and_partner": [7, 19], "angle_between_their_shortest_lattice_vectors_deg": 4.2, "wire_strain_percent": 0, "partner_principal_strains_percent": [-1.2, -1.8], "wire_thickness_A": 13.0, "partner_thickness_A": 11.1, "wire_atoms_in_a_full_layer": 21, "wire_atoms_added_at_the_interface": 0, "wires_outer_layers": [{"atoms": 21, "spacing_from_the_partners_first_layer_A": 2.35}], "pairs_across_the_interface": {"Si-N": {"shortest_A": 3.7}, "Si-Ta": {"shortest_A": 2.55, "within_3.37_A": {"pairs_per_nm2": 26.2, "mean_A": 2.8}}, "Ti-N": {"shortest_A": 3.95}, "Ti-Ta": {"shortest_A": 2.62, "within_3.96_A": {"pairs_per_nm2": 21.8, "mean_A": 3.23}}}, "work_of_separation_J_m2": 4.22, "work_of_parting_one_layer_within_the_wire_J_m2": 2.88, "found_by": "learned potentials' searches over translations and the number of the wire's formula units, with the lowest forms relaxed in r²SCAN. The orientation and termination were chosen, and the interface was kept sharp."}, "doubts": ["Some of these results are doubtful; see the notes after them."], "in_the_perfect_crystal": [{"form": "interstitial", "r²SCAN": {"nearest_site_of_the_clean_cell_A": 1.02, "guest_to_neighbours_A": {"Si": [1.73], "Ti": [1.97, 2.13]}, "guest_Voronoi_volume_A3": 11.0, "largest_move_of_the_host_A": 0.84, "guest_Bader_charge_e": -0.95}}, {"form": "interstitial", "r²SCAN": {"nearest_site_of_the_clean_cell_A": 1.15, "guest_to_neighbours_A": {"Si": [1.77, 2.12], "Ti": [2.27, 2.3]}, "guest_Voronoi_volume_A3": 11.3, "largest_move_of_the_host_A": 0.8, "guest_Bader_charge_e": -0.98, "above_the_lowest_eV": 0.03}}], "at_the_interface": [{"form": "near a site of Ti, whose atom it has pushed into a hole, 0.9 Å from the plane", "such_places_per_nm2": 0.73, "r²SCAN": {"site_without_the_guest": {"neighbours": "8 Si at a mean 2.73 Å, 2 Ta at a mean 2.94 Å and 2 Ti at a mean 3.15 Å", "Voronoi_volume_A3": 15.4}, "guest_off_that_site_A": 0.94, "guest_to_neighbours_A": {"Ti": [1.97], "Ta": [2.08], "Si": [2.61, 2.8, 2.86, 2.98, 3.03, 3.18]}, "guest_Voronoi_volume_A3": 14.7, "largest_move_of_the_host_but_for_the_pushed_atom_A": 1.0, "guest_Bader_charge_e": -0.81, "segregation_energy_eV": -2.82}}, {"form": "interstitial, on the plane", "such_places_per_nm2": 0.73, "r²SCAN": {"nearest_site_of_the_clean_cell_A": 1.74, "guest_to_neighbours_A": {"Ti": [2.09], "Ta": [2.12, 2.17, 2.22], "Si": [2.71, 2.74, 3.19, 3.3, 3.32], "N": [2.77]}, "guest_Voronoi_volume_A3": 13.0, "largest_move_of_the_host_A": 0.86, "guest_Bader_charge_e": -0.82, "segregation_energy_eV": -1.98}}, {"form": "interstitial, on the plane", "such_places_per_nm2": 0.73, "r²SCAN": {"nearest_site_of_the_clean_cell_A": 1.65, "guest_to_neighbours_A": {"Ta": [2.11, 2.15, 2.3], "Ti": [2.16], "Si": [2.6, 2.77, 3.16, 3.19], "N": [2.78]}, "guest_Voronoi_volume_A3": 12.9, "largest_move_of_the_host_A": 1.17, "guest_Bader_charge_e": -0.82, "segregation_energy_eV": -1.65}}, {"form": "interstitial, on the plane", "such_places_per_nm2": 0.73, "r²SCAN": {"nearest_site_of_the_clean_cell_A": 1.62, "guest_to_neighbours_A": {"Ti": [2.08], "Ta": [2.15, 2.17, 2.17], "Si": [2.74, 2.83, 2.9, 3.31], "N": [2.74]}, "guest_Voronoi_volume_A3": 12.8, "largest_move_of_the_host_A": 0.84, "guest_Bader_charge_e": -0.82, "segregation_energy_eV": -1.57}}, {"form": "interstitial, 0.5 Å from the plane", "such_places_per_nm2": 0.73, "r²SCAN": {"nearest_site_of_the_clean_cell_A": 1.33, "guest_to_neighbours_A": {"Ti": [2.01], "Ta": [2.17, 2.4, 2.65], "Si": [2.72, 2.72, 2.95, 2.97, 3.34]}, "guest_Voronoi_volume_A3": 13.9, "largest_move_of_the_host_A": 0.86, "guest_Bader_charge_e": -0.83, "segregation_energy_eV": -1.54}}, {"form": "interstitial, 0.9 Å from the plane", "such_places_per_nm2": 0.73, "r²SCAN": {"nearest_site_of_the_clean_cell_A": 1.2, "guest_to_neighbours_A": {"Si": [1.81], "Ti": [2.06], "Ta": [2.1]}, "guest_Voronoi_volume_A3": 12.5, "largest_move_of_the_host_A": 0.78, "guest_Bader_charge_e": -0.93, "segregation_energy_eV": -1.46}}], "lowest_form": {"segregation_energy_eV": {"r²SCAN": -2.82, "PBEsol": -2.31, "RPBE": -2.61}, "agreement": "The methods agree on the sign. In r²SCAN, PBEsol and RPBE the interface binds the guest. They span 0.51 eV, or 18% of the largest."}, "cohesion": {"method": "The cell is parted between its two materials by 13 Å of vacuum, with a dipole correction, and relaxed. The change in the work of separation is the guest's energy on the faces less that in its lowest form at the interface (Rice and Wang's measure), so a positive one strengthens it and a negative one embrittles it. This is ideal brittle parting, with no plasticity, and it matters only as far as the guest gathers there. r²SCAN relaxed 11 of the potential's forms on the faces. The two materials stay joined at the cell's second interface.", "lab_check": "This sort missed its lab check, of the sign of a guest's effect on adhesion. With the guest in the lowest form that counted on either face, r²SCAN (in some cases r²SCAN+rVV10) had the right sign in 12 of 13 cases where it lowers a measured adhesion, and in 6 of 11 where it raises one (3 of 11 before we found values on oxides' faces unsound, and stopped counting them). With the guest kept on the wire's face those were 9 of 13 and 9 of 11. Most of the measurements are loose, and a bare face can be far more reactive than a real one.", "doubts": ["Some of these results are doubtful; see the notes after them."], "with_the_guest_on_the_face_of_the_wire": {"form": "added, 1.9 Å beyond the outermost plane of the face of TiSi2", "r²SCAN": {"guest_to_neighbours_A": {"Ti": [1.8]}, "largest_move_of_the_host_A": 0.25, "guest_Bader_charge_e": -0.69, "change_in_work_function_eV": 0.33, "segregation_energy_eV": -4.66}, "change_in_work_of_separation_eV_per_guest": {"r²SCAN": -1.84, "PBEsol": -2.43, "RPBE": -2.2}, "at_this_coverage": {"r²SCAN": {"J_m2": -0.21, "percent_of_the_clean_work": -5.1}}, "agreement": "The methods agree on the sign. In r²SCAN, PBEsol and RPBE it lowers the work of this parting, which isn't the easiest. They span 0.59 eV, or 24% of the largest."}, "with_the_guest_on_the_face_of_the_other_material": {"form": "added, 1.4 Å beyond the outermost plane of the face of TaN", "r²SCAN": {"guest_to_neighbours_A": {"Ta": [2.19, 2.19, 2.2], "N": [2.82]}, "largest_move_of_the_host_A": 0.04, "guest_Bader_charge_e": -0.77, "change_in_work_function_eV": -0.09, "segregation_energy_eV": -4.94}, "change_in_work_of_separation_eV_per_guest": {"r²SCAN": -2.12, "PBEsol": -2.54, "RPBE": -2.15}, "at_this_coverage": {"r²SCAN": {"J_m2": -0.25, "percent_of_the_clean_work": -5.8}}, "agreement": "The methods agree on the sign. In r²SCAN, PBEsol and RPBE it lowers the work of separation of the interface. They span 0.42 eV, or 17% of the largest."}, "notes_on_the_results": {"doubts": ["In r²SCAN, on the faces, the cell without the guest is magnetic, which may be an artefact.", "The clean TiSi2 parts more easily within itself, so this isn't where the joint would break, and its own atoms may also gain by staying on the other face."]}}, "structure": {"about": "The lowest form at the interface, relaxed in r²SCAN, in Å, from the guest outwards. The interface is normal to z.", "cell": [[11.873, 4.132, 0.0], [2.315, 12.397, 0.0], [0.434, 0.321, 24.169]], "atoms": "F 0.00 0.00 0.00; Ti 1.76 0.83 -0.35; Ta 0.02 0.16 2.07; Si -0.10 -2.60 0.01; Si -2.63 -0.96 -0.06; Si 1.11 0.02 -2.63; Si -1.23 1.23 -2.41; Si 0.14 3.03 -0.06; Ti -1.27 -1.45 -2.44; Si -2.44 2.04 -0.08; Si 3.00 -1.40 0.13; Ta -1.61 -2.22 2.12; Ta 1.31 -2.44 2.13; Ta -2.88 0.41 2.09; Ta 2.89 -0.05 2.22; Ta 1.61 2.54 2.10; Ta -1.28 2.77 2.12; Ti 1.11 2.76 -2.46; N -0.11 -1.50 3.57; Si 1.08 -2.79 -2.47; N 1.47 0.87 3.59; N -1.37 1.08 3.58; Ti -2.42 -3.43 -0.40; Si 3.14 2.87 -0.11; Ti 2.10 -3.69 -0.36; Si -3.54 -0.04 -2.50; Si 3.41 1.35 -2.38; Ti 3.51 -1.39 -2.35; Ti -4.61 0.65 -0.36; Si -1.23 -0.02 -4.58; N -3.01 -1.29 3.53; Ti 4.81 0.72 -0.34; N 2.78 -1.74 3.62; Si 1.08 1.36 -4.63; Si -0.23 -4.91 -0.66; Ti 1.12 -1.42 -4.63; N 0.23 3.48 3.57; Ta -0.01 0.14 5.02; Si -1.25 -4.13 -2.62; Si -1.28 4.12 -2.62; Ti -2.04 4.61 -0.39; Ti -3.61 2.68 -2.32; Si -4.65 -2.19 -0.67; Ta -0.35 -4.86 1.95; Si -3.59 -2.86 -2.63; Ta -4.51 -2.02 1.96; Ti 1.91 4.99 -0.41; Ta 4.14 -2.72 2.13; Ta 4.47 2.26 2.19; Ta -4.10 2.95 2.10; Ti -1.28 2.68 -4.62; Ta 0.31 5.10 2.05; Si -1.28 -2.75 -4.63; N -1.72 -3.90 3.53; N 1.15 -4.14 3.53; Ta -1.61 -2.24 4.99; N -4.27 1.31 3.57; Si 3.49 -0.02 -4.54; Ta 1.26 -2.47 5.02; N 4.39 0.65 3.65; N 3.10 3.26 3.60; Ta -2.88 0.36 5.01; N -2.64 3.71 3.58; Ta 2.88 -0.08 5.05; Ta 1.61 2.54 5.01; Ta -1.27 2.75 5.01; Si 3.46 4.17 -2.42; Si 3.59 -4.12 -2.38; Si -3.69 1.34 -4.54; Ti -3.62 -1.40 -4.62; Ta -3.23 -4.63 2.14; Si 1.05 5.49 -2.66; Ta 3.24 4.90 2.06; Si 1.10 4.09 -4.66; Si 1.19 -4.15 -4.61; Ti 3.45 2.72 -4.56; Si 5.45 3.27 0.08; Si 3.47 -2.79 -4.54; Si -2.49 -5.91 -0.07; Si -4.69 -4.61 -0.06; N -0.12 -1.53 6.46; N 1.49 0.86 6.47; N -1.39 1.08 6.47; Si -0.09 -0.69 -6.70; Ti 5.81 2.74 -2.49; N -4.62 -3.68 3.55; Ta -0.35 -4.86 4.97; Ta -4.50 -2.03 4.98; Ta 4.15 -2.69 5.03; Ti -3.62 -5.56 -2.44; Si -0.03 2.08 -6.76; N 1.85 5.87 3.50; Si -3.63 4.08 -4.54; Ti 2.32 0.69 -6.71; Ta 4.49 2.32 5.04; Ti -2.46 0.68 -6.68; Ta -4.15 2.97 5.02; Ta 0.35 5.15 4.98; N -3.00 -1.30 6.45; Si -3.60 -4.23 -4.66; N 2.76 -1.75 6.48; N 0.23 3.48 6.45; Ti -1.24 -5.54 -4.70; Si 2.36 -2.08 -6.70; Si 4.31 6.06 -0.12; Si -2.44 -2.11 -6.72; Ta -3.23 -4.64 4.99; Ti -0.06 -3.48 -6.70; N 6.00 3.04 3.56; Si -5.96 -4.14 -2.50; Ta 3.22 4.93 4.99; N -1.72 -3.92 6.43; N 1.15 -4.14 6.45; N 4.38 0.65 6.48; N -4.27 1.30 6.47; N 3.11 3.26 6.46; Ta -6.14 -4.44 2.16; N -2.65 3.69 6.46; Ta -0.01 0.13 7.91; Si 2.27 3.42 -6.77; Si 3.42 5.44 -4.63; Si -2.52 3.43 -6.74; N -3.35 -6.31 3.56; Ta 6.09 4.72 2.13; Ti 3.48 6.82 -2.53; Si -6.04 -2.80 -4.60; Si 4.65 -0.72 -6.67; N 4.71 5.66 3.58; Si 5.78 5.43 -2.36; Ti -0.10 4.79 -6.78; Si -4.87 -0.72 -6.70; Ta -1.61 -2.25 7.90; Ta 1.27 -2.47 7.93; Ta 2.88 -0.09 7.92; Si 4.70 2.07 -6.69; Ta 1.61 2.53 7.89; Ta -2.89 0.36 7.93; Ta -1.27 2.74 7.91; Si -4.80 2.10 -6.67; Si 5.89 4.15 -4.58; Si 2.31 -4.90 -6.69; Si -2.49 -4.87 -6.79; N -4.61 -3.69 6.45; Ta -4.90 -6.98 2.13; Ti 4.70 -3.47 -6.69; N 1.85 5.87 6.44; Ti -0.05 0.67 -8.88; Ti -4.83 -3.49 -6.72; Si -0.09 -2.05 -8.76; Si -6.54 -6.18 -0.09; Ta 4.88 7.32 2.13; Ta -6.11 -4.43 5.03; Si 2.25 -0.73 -8.79; Si -3.64 -6.92 -4.65; Si -2.41 -0.73 -8.76; Ta 6.11 4.71 5.01; Ta -0.35 -4.86 7.89; Ta -4.50 -2.03 7.90; N 6.00 3.04 6.46; Ta 4.15 -2.69 7.92; Si -2.38 2.03 -8.80; Ti -6.00 -5.59 -4.57; Ta 4.49 2.31 7.92; Ta -4.15 2.96 7.92; Si 2.38 2.05 -8.88; Ta 0.35 5.14 7.89; N -6.25 -6.10 3.62; Si 2.33 6.16 -6.79; N 1.50 0.83 9.31; N -0.11 -1.53 9.36; Ti 4.68 4.80 -6.75; Si -6.01 -7.01 -2.35; Si -0.11 3.40 -8.91; N -1.40 1.08 9.37; N -3.34 -6.31 6.44; Ta -3.23 -4.64 7.88; Ti 2.33 -3.50 -8.79; N 4.72 5.65 6.46; Si 6.53 7.32 -0.14; Ta 3.22 4.93 7.90; Ti -2.46 -3.47 -8.90; Ta -4.84 -7.04 5.02; N -3.01 -1.31 9.35; N 2.77 -1.74 9.38; N 0.23 3.48 9.33; Ti 4.68 0.67 -8.80; Ti -4.84 0.70 -8.78; Si -0.13 -4.82 -8.83; Ti 5.83 6.85 -4.52; Ta 4.84 7.32 5.01; Si -4.76 -2.07 -8.80; Si 4.68 -2.05 -8.84; N -1.70 -3.92 9.30; N 1.15 -4.13 9.37; N 4.39 0.66 9.36; N 3.10 3.26 9.33; Si -4.79 -6.23 -6.76; N -4.28 1.28 9.38; N -2.65 3.67 9.35; Ti 2.32 4.80 -8.98; Ti -2.50 4.80 -8.97; Si 4.68 3.38 -8.87; Si -4.89 3.43 -8.88; Ta -0.01 0.14 10.78; N 6.36 8.02 3.59; N -6.22 -6.10 6.47; Ta -6.11 -4.43 7.91; N -4.63 -3.70 9.30; Ta 6.10 4.71 7.91; Ti -1.24 -1.38 -10.92; Si -2.38 -6.19 -8.91; Si 1.02 -2.82 -10.70; Ta 1.60 2.47 10.71; Ta -1.61 -2.25 10.77; N 1.83 5.88 9.31; Ta 2.92 -0.05 10.81; Si 1.08 0.14 -11.17; Si -4.89 -4.85 -8.88; Si -1.20 1.25 -11.11; Si -3.52 0.06 -10.69; Ta -1.26 2.78 10.84; Ta 1.27 -2.47 10.92; Ta -2.89 0.35 10.93; Ti 1.25 2.95 -10.96; Ti 3.30 -1.50 -10.91; N 5.99 3.03 9.34; Si 3.47 1.17 -10.99; Ta -4.84 -7.05 7.91; N -3.33 -6.30 9.31; Ti -3.50 2.74 -10.90; Ta 4.84 7.32 7.91; Si 4.70 6.17 -8.91; Si -1.21 4.04 -11.10; Ta -0.37 -4.89 10.81; N 4.70 5.65 9.34; Ta -4.54 -2.08 10.80; Ta 4.20 -2.67 10.81; Si -1.28 -3.99 -11.14; Ta -4.18 2.95 10.80; Ta 4.47 2.38 10.85; Ta 0.35 5.15 10.82; Ta -3.22 -4.60 10.69; Si -3.58 -2.89 -11.18; N 6.34 8.04 6.47; Ti 1.01 -5.46 -10.92; Ta 3.14 4.95 10.80; Si 3.36 -4.27 -11.13; Si 3.82 4.07 -11.13; Ti -5.84 -1.30 -10.92; Si 1.06 5.61 -11.12; N -6.19 -6.11 9.34; Ti -3.72 -5.71 -10.96; Si -5.96 -3.96 -10.98; Ta -6.08 -4.48 10.84; Ta 6.04 4.68 10.81; Ta -4.77 -7.07 10.80; Si 6.11 5.57 -11.12; N 6.35 8.06 9.33; Ta 4.87 7.34 10.80; Si -6.31 -6.73 -11.15"}, "notes_on_the_results": {"doubts": ["A form that counts at the interface moves three or more of the host's atoms by over 0.6 Å in this narrow cell, so its energy may depend on the coverage. ", "In r²SCAN, at the interface, the cell without the guest is magnetic, which may be an artefact."]}, "run_times": ["relaxations with the learned potential PET-MAD, which propose the guest's sites, 3 runs (96 to 259 atoms): 245 to 870 s each on 16 vCPUs (AMD EPYC, Intel Xeon).", "r²SCAN relaxation, 11 runs (96 to 97 atoms): 132 to 335 s each on 8 vCPUs (AMD EPYC, Intel Xeon).", "r²SCAN single point, with a search for lower electronic states, in the DFT code, 3 runs (96 to 97 atoms): 451 to 560 s each on 8 vCPUs (AMD EPYC).", "PBEsol stresses of the perfect crystal, for its lattice, in the DFT code (6 atoms): 76 s on 16 vCPUs (AMD EPYC).", "PBEsol single point, with a search for lower electronic states, in the DFT code, 2 runs (96 to 97 atoms): 316 to 319 s each on 8 vCPUs (AMD EPYC).", "RPBE stresses of the perfect crystal, for its lattice, in the DFT code (6 atoms): 59 s on 16 vCPUs (AMD EPYC).", "RPBE single point, with a search for lower electronic states, in the DFT code, 2 runs (96 to 97 atoms): 223 to 255 s each on 8 vCPUs (AMD EPYC).", "r²SCAN relaxation, 14 runs (259 to 260 atoms): 868 to 3,583 s each on 16 vCPUs (AMD EPYC, Intel Xeon, Intel Xeon 6975P-C).", "r²SCAN single point, with a search for lower electronic states, in the DFT code, in which at least one calculation stopped for want of memory (259 atoms): 3,749 s on 32 vCPUs (Intel Xeon).", "r²SCAN single point, with a search for lower electronic states, in the DFT code, 11 runs (259 to 260 atoms): 207 to 793 s each on one H100.", "r²SCAN relaxation (259 atoms): 33 s on one H200.", "PBEsol single point, with a search for lower electronic states, in the DFT code, 6 runs (259 to 260 atoms): 75 to 112 s each on one H100.", "RPBE single point, with a search for lower electronic states, in the DFT code, 6 runs (259 to 260 atoms): 95 to 175 s each on one H100.", "r²SCAN relaxation, 7 runs (259 to 260 atoms): 644 to 1,971 s each on 32 vCPUs (AMD EPYC, Intel Xeon).", "r²SCAN relaxation, 7 runs (259 to 260 atoms): 38 to 73 s each on one H100."]}